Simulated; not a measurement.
{"formula": "Cs3RbZn2Cl8", "space_group": "P-3m1", "property": "refractive index and optical absorption", "method": {"name": "r²SCAN+rVV10 by independent particles, moved to HSE06's gap, without excitons, local fields, phonons or spin–orbit coupling", "program": "dft", "known_error": "In our tests on 54 crystals with direct gaps over 1.2 eV, it missed the refractive index measured below the gap by 3% on average, while Abbe numbers were about a quarter too high, and absorption near the edge was often only half the measured."}, "notes": ["The onsets rest on HSE06's gap, which is too narrow in such halides, and leave out excitons, which lower a real edge and so take back part of that error. In our tests on five, that gap lay from 1.5 eV under the measured edge of absorption to 0.3 above it.", "The remaining notes are on the crystal's structure and ground state.", "The gap of a halide in r²SCAN+rVV10 is typically 25 to 35% too narrow, by our tests."], "values": {"refractive_index_at_long_wavelengths": 1.61, "electronic_permittivity": 2.6, "refractive_index_at_589_nm": 1.63, "refractive_index_at_589_nm_by_polarisation": {"across c": 1.62, "along c": 1.66}, "birefringence_at_long_wavelengths": 0.033, "birefringence_at_589_nm": 0.035, "abbe_number": 48, "onset_of_direct_absorption_at_1_per_μm_eV": 6.11, "onset_above_band_gap_eV": 0.04, "onset_of_direct_absorption_at_10_per_μm_eV": 7.03, "direct_absorption_at_589_nm_per_μm": 0, "efficiency_of_an_ideal_solar_cell_0.5_μm_thick_by_direct_absorption_percent": 0.0}, "structure": {"cell": {"a": 7.499, "c": 9.698}, "sites": [["Cs", "1a", 0, 0, 0], ["Cs", "2d", "1/3", "2/3", 0.3735], ["Rb", "1b", 0, 0, 0.5], ["Zn", "2d", "1/3", "2/3", 0.8086], ["Cl", "2d", "1/3", "2/3", 0.0352], ["Cl", "6i", 0.175, 0.825, 0.7082]], "relaxed_in": "r²SCAN+rVV10", "starting_structure": "a calculated one from the Alexandria database"}, "ground_state": {"method": "r²SCAN+rVV10", "program": "dft", "energy_above_hull_meV_per_atom": 55, "magnetic_order": "none"}, "notes_on_the_results": {"notes": ["Every transition is moved up by 0.82 eV, which makes the least direct gap 6.07 eV, as in HSE06. That is also its band gap.", "The transition across r²SCAN+rVV10's least direct gap, at Γ, is allowed: its Kane energy 2|p|²/m is 3.06 eV, as a mean over polarisations (4.6 across c and 0.00 along c). That is summed over the 2 transitions within about 0.03 eV of the lowest.", "Some polarisation reaches 1 per μm at 6.09 eV, and at 6.39 eV all of them do, a spread of 0.31 eV. By axis, it is first reached at 6.09 eV across c and 6.39 eV along c.", "Up to 13 eV, the mean ε₂, smoothed by 0.1 eV, has peaks of 2.5 at 8.0 eV, 3.4 at 9.5 eV and 3.1 at 11.0 eV."]}, "run_times": {"this_property": ["HSE06 single point with band energies (14 atoms, 18 k-points, bands at 2 k-points): 25 s on 16 vCPUs (Intel Xeon).", "r²SCAN+rVV10 single point with independent-particle optics (14 atoms, 36 k-points, 139 bands, k·p interpolation between the k-points): 57 s on 4 vCPUs (Intel Xeon).", "r²SCAN+rVV10 single point with independent-particle optics (14 atoms, 36 k-points, 1 k-point for the optics, 44 empty bands): 39 s on 4 vCPUs (Intel Xeon).", "Together these used 13 vCPU-minutes."]}}